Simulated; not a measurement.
{"formula": "KBa2BiO5", "space_group": "Immm", "property": "band gap", "method": {"name": "HSE06, without phonons or spin–orbit coupling, but for the values that name the coupling", "program": "dft", "known_error": "In our tests on 150 semiconductors to which it gave 1 to 4 eV, HSE06 missed the measured gap by 0.3 eV on average, and was up to about 1 eV too narrow in ionic ones."}, "notes": ["The change that spin–orbit coupling makes to the gap is from HSE06 made self-consistent with it.", "Coordinates of k are in the reciprocal axes of the conventional cell."], "structure": {"cell": {"a": 4.28, "b": 6.478, "c": 12.221}, "sites": [["K", "2a", 0, 0, 0], ["Ba", "4j", 0.5, 0, 0.2764], ["Bi", "2c", 0.5, 0.5, 0], ["O", "2d", 0.5, 0, 0.5], ["O", "8l", 0, 0.2203, 0.3726]], "relaxed_in": "r²SCAN", "starting_structure": "a calculated one from the Alexandria database"}, "values": {"band_gap_eV": 2.95, "gap_type": "indirect, but nearly direct", "valence_top_at": "zone-boundary point k = (0.5, 0, 0.5)", "conduction_bottom_at": "Γ", "least_direct_gap_eV": 2.97, "least_direct_gap_at": "Γ", "band_gap_with_spin_orbit_eV": 2.97, "gap_type_with_spin_orbit": "indirect", "least_direct_gap_with_spin_orbit_eV": 3.01}, "ground_state": {"method": "r²SCAN", "program": "dft", "energy_above_hull_meV_per_atom": 42, "band_gap_eV": 2.02, "band_gap_with_spin_orbit_eV": 2.05, "magnetic_order": "none"}, "run_times": {"this_property": ["HSE06 single point with band energies, 2 runs (9 atoms): 11 s (72 k-points, bands at 2 k-points) and 19 s (32 k-points, bands at 1 k-point) on 16 vCPUs.", "HSE06+SOC single point with band energies (9 atoms, 32 k-points, bands at 1 k-point): 23 s on 16 vCPUs (AMD EPYC).", "Together these used 14 vCPU-minutes."]}}